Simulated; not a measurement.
{"material": "amorphous SiO₂/largely crystalline HfO₂ with an oxide layer of 50% Sr and 50% Ta", "family": "dipole layers between amorphous silica and largely crystalline hafnia", "design": {"dopant": "Ta", "codopant": "Sr", "share": 50}, "added_cations_1e14_per_cm2": {"Sr": 3.63, "Ta": 3.63}, "method": "Learned potentials made this structure. NEP89 quenched the two films, and PET-MAD relaxed them, and then, with every mass set to 25 u, melted the middle of the stack at 5000 K, held it at 3200 K for 4.5 ps, cooled it to 1400 K in 9 ps and then to 100 K, and relaxed it. r²SCAN at 500 eV (PAW, Γ point, dipole correction) then relaxed it for up to 12 steps, towards 0.12 eV/Å. Atoms tagged 0 stayed where the potentials put them, and those tagged 2 moved as one body. The undoped stacks' and crystalline oxides' values were calculated beforehand in the DFT code, with the same PAW files. A threshold shift is the vacuum step of a blank, which is the same stack with a layer of HfO₂, less this stack's.", "check_against_measurements": "This method missed its check: for six elements, differences between mean shifts were 0.32 V off, where 0.25 was allowed and predicting no change gives 0.44. That supports a large change's direction, and not its size. The other quantities are unchecked. Measured with Sr alone, in other stacks: the most negative of five caps of unknown dose (Kirsch et al., Applied Physics Letters, 2008), whose shifts were 0.25 to 0.6 V in size (Sivasubramani et al., VLSI Symposium 2007).", "limits": "There is no silicon channel, gate metal or fixed charge, and the layer was put at the interface by hand. The potentials have no explicit long-range electrostatics. PET-MAD's energies favour large dipoles more than r²SCAN's do, so it probably exaggerates differences between layers. The slab's free faces can set its gap. The melt's height is fixed by an assumed volume for each oxide, which the added thickness mostly repeats.", "note": "This is one small glass. Its step scatters from glass to glass by 0.6 to 1.2 V, depending on the layer, so only the mean of many is a prediction. A state's shares are as the DFT code divides it among the atoms, and another division would give other shares.", "zero_of_the_shifts": "The blank only adds HfO₂ to HfO₂, which should shift nothing, yet its vacuum step lies 0.26 ± 0.05 V from that of the stack with no layer, for an unknown cause. So the zero of these shifts is unsure by about that much, and those from the blank were mostly more negative than the measured ones.", "threshold_shift_of_all_cells_V": {"mean": -0.627, "standard_error": 0.074, "cells": 128, "mean_from_the_stack_with_no_layer": -0.362}, "r2SCAN": {"vacuum_step_hafnia_less_silica_eV": -2.295, "slab_gap_eV": 2.473, "highest_filled_state_shares": {"O": 0.95, "Si": 0.04, "Hf": 0.0, "Sr": 0.01, "Ta": 0.0}, "lowest_empty_state_shares": {"O": 0.33, "Si": 0.01, "Hf": 0.14, "Sr": 0.0, "Ta": 0.53}, "threshold_shift_V": 0.618, "largest_force_left_eV_per_angstrom": 0.109, "dopants": {"Sr": {"effective_coordination_number": 4.36, "oxygen_bond_angstrom": 2.474, "share_of_its_oxygens_on_Si": 0.71, "share_of_its_oxygens_on_Hf": 0.24}, "Ta": {"effective_coordination_number": 5.07, "oxygen_bond_angstrom": 1.942, "share_of_its_oxygens_on_Si": 0.28, "share_of_its_oxygens_on_Hf": 0.5}}, "Si_O_Si_bridges": 40, "oxygens_on_one_Si": 16, "O_O_bonds": 0}, "structure_from_the_learned_potentials": {"cell_angstrom": [10.5, 10.5, 29.0], "elements": "O O O O Si O O Si Si Si O O Si O O O O Si Si O O O O O Si Si O Si O O O O O Si Si Si O Si Si Si Si O O O O O O Si O O O O O O O O O O Si Si Si O O Si O O Si O O O Si O O O Hf O O Hf O O O Hf O O Hf O Hf Hf O O O O Hf Hf Hf O O O Hf Hf O O O O O O O Hf Hf Hf Hf O O Hf Hf O O O O Hf O O Hf Hf O Hf O Hf O O O Hf O O O O O O Hf O O O O O O O O O Sr O O Ta Ta O Sr O O O Sr O O Ta Sr Ta O O", "tags": "0100101111100111011011101001101010000000011100100110101000010000011011102121121212222122211211122112222222111111122211111211211212121212222212111111111111111111111111", "positions_angstrom": [[6.782, 2.084, 7.366], [7.354, 6.43, 10.298], [2.41, 1.189, 8.163], [6.141, 0.869, 5.126], [1.287, 6.561, 11.745], [6.708, 7.78, 6.395], [6.103, 5.132, 12.237], [10.006, 0.993, 11.465], [0.25, 4.49, 9.517], [6.444, 8.635, 12.994], [0.038, 2.991, 15.565], [4.824, 8.987, 5.247], [7.979, 6.825, 6.813], [4.341, 3.559, 9.785], [4.76, 6.042, 9.92], [1.03, 5.568, 10.51], [10.348, 5.186, 8.048], [1.98, 1.758, 9.637], [7.681, 7.851, 9.472], [9.706, 1.882, 7.769], [1.0, 1.043, 10.755], [8.05, 8.351, 12.88], [6.32, 8.601, 9.293], [5.014, 4.557, 7.563], [4.778, 2.143, 10.456], [10.426, 5.354, 6.433], [1.465, 5.712, 5.981], [9.232, 3.973, 15.599], [2.073, 9.308, 9.207], [2.702, 5.34, 8.259], [9.434, 3.978, 10.181], [10.083, 3.88, 5.876], [9.568, 2.006, 12.555], [9.359, 0.531, 8.603], [7.016, 2.098, 5.753], [4.957, 0.007, 5.854], [5.346, 5.989, 5.305], [6.513, 0.741, 8.223], [1.21, 9.049, 7.887], [5.143, 7.518, 5.914], [9.977, 2.309, 6.222], [8.794, 8.626, 10.374], [10.086, 9.958, 12.156], [1.28, 8.245, 14.445], [9.336, 6.486, 5.937], [7.905, 10.429, 8.242], [3.353, 1.373, 10.499], [2.366, 6.455, 7.132], [0.948, 1.643, 5.887], [5.37, 2.208, 11.968], [5.9, 1.306, 9.628], [7.331, 5.355, 7.002], [10.368, 7.359, 12.12], [8.602, 1.874, 5.413], [1.4, 3.249, 9.402], [1.222, 7.476, 7.677], [6.362, 3.542, 5.353], [3.753, 7.246, 6.778], [2.174, 0.802, 6.567], [5.961, 6.246, 11.116], [5.979, 4.816, 6.283], [10.334, 9.829, 8.162], [5.356, 10.391, 7.452], [4.13, 4.898, 8.88], [1.809, 9.721, 6.539], [2.494, 7.568, 11.542], [0.529, 1.729, 16.397], [3.577, 0.885, 5.747], [9.079, 0.96, 10.14], [2.085, 1.548, 16.64], [9.307, 8.541, 11.872], [8.545, 7.534, 8.132], [7.555, 5.54, 22.047], [5.746, 4.338, 16.861], [2.303, 6.659, 22.344], [2.235, 6.951, 20.151], [10.039, 7.546, 16.009], [9.305, 1.407, 22.345], [2.456, 9.572, 19.472], [7.553, 8.066, 21.855], [7.559, 1.797, 17.988], [4.053, 4.075, 23.444], [4.045, 2.819, 21.861], [5.804, 8.031, 23.807], [2.303, 1.41, 22.345], [7.603, 6.435, 18.595], [5.806, 6.658, 22.339], [4.053, 9.324, 23.442], [2.306, 5.225, 23.874], [9.259, 1.528, 20.172], [7.631, 9.339, 17.765], [0.55, 8.065, 21.858], [7.481, 8.168, 19.753], [4.275, 2.872, 19.636], [5.614, 5.783, 18.253], [5.807, 5.223, 23.867], [0.552, 2.816, 21.863], [5.827, 1.691, 20.299], [6.086, 9.038, 16.441], [5.805, 1.408, 22.344], [9.304, 2.78, 23.815], [2.301, 8.032, 23.813], [5.804, 10.472, 23.87], [2.305, 10.474, 23.871], [4.053, 0.293, 22.052], [7.553, 2.816, 21.86], [9.152, 4.054, 19.854], [9.466, 5.646, 18.672], [7.474, 2.819, 19.778], [0.419, 2.815, 19.705], [4.215, 8.41, 19.747], [5.926, 7.096, 16.743], [5.911, 9.346, 20.009], [0.554, 9.321, 23.442], [7.554, 9.32, 23.44], [9.305, 10.47, 23.872], [2.327, 1.982, 19.914], [4.493, 1.852, 17.923], [5.648, 6.846, 20.156], [8.972, 0.244, 18.463], [9.432, 6.993, 20.272], [7.555, 0.291, 22.053], [3.079, 0.286, 17.869], [6.212, 2.465, 16.391], [9.303, 8.029, 23.81], [0.543, 8.422, 19.744], [3.589, 4.617, 18.77], [7.556, 4.074, 23.44], [6.081, 10.186, 12.744], [9.303, 5.223, 23.869], [1.498, 5.813, 13.243], [0.555, 4.072, 23.446], [5.967, 0.493, 15.471], [5.803, 2.783, 23.812], [7.819, 3.258, 15.274], [0.555, 0.289, 22.052], [0.556, 5.538, 22.053], [2.303, 2.783, 23.817], [9.306, 6.657, 22.34], [4.045, 8.068, 21.858], [9.138, 9.44, 19.981], [4.053, 5.542, 22.052], [4.639, 9.545, 17.727], [0.555, 6.998, 18.314], [1.851, 5.864, 16.329], [10.357, 0.38, 15.689], [3.849, 7.042, 18.194], [5.615, 7.684, 11.918], [7.929, 3.479, 11.733], [0.97, 4.539, 18.883], [6.028, 8.234, 14.501], [0.724, 6.378, 14.878], [2.271, 5.956, 18.333], [3.496, 0.59, 13.686], [2.041, 9.745, 12.287], [0.082, 9.562, 17.976], [9.68, 5.217, 14.628], [2.306, 9.351, 16.624], [5.806, 5.521, 14.662], [6.016, 4.116, 19.52], [9.13, 4.606, 17.07], [5.168, 1.164, 13.663], [4.099, 8.505, 9.797], [0.584, 9.148, 16.044], [10.401, 1.796, 17.944], [5.228, 2.817, 14.656]]}, "structure_after_r2SCAN": {"cell_angstrom": [10.5, 10.5, 29.0], "elements": "O O O O Si O O Si Si Si O O Si O O O O Si Si O O O O O Si Si O Si O O O O O Si Si Si O Si Si Si Si O O O O O O Si O O O O O O O O O O Si Si Si O O Si O O Si O O O Si O O O Hf O O Hf O O O Hf O O Hf O Hf Hf O O O O Hf Hf Hf O O O Hf Hf O O O O O O O Hf Hf Hf Hf O O Hf Hf O O O O Hf O O Hf Hf O Hf O Hf O O O Hf O O O O O O Hf O O O O O O O O O Sr O O Ta Ta O Sr O O O Sr O O Ta Sr Ta O O", "tags": "0100101111100111011011101001101010000000011100100110101000010000011011102121121212222122211211122112222222111111122211111211211212121212222212111111111111111111111111", "positions_angstrom": [[6.782, 2.084, 7.366], [7.387, 6.4, 10.32], [2.41, 1.189, 8.163], [6.141, 0.869, 5.126], [1.351, 6.524, 11.644], [6.708, 7.78, 6.395], [5.974, 5.177, 12.193], [9.983, 0.982, 11.468], [0.179, 4.443, 9.49], [6.424, 8.712, 12.826], [0.0, 3.074, 15.246], [4.824, 8.987, 5.247], [7.979, 6.825, 6.813], [4.3, 3.577, 9.779], [4.79, 6.075, 9.838], [0.892, 5.573, 10.462], [10.348, 5.186, 8.048], [1.956, 1.79, 9.616], [7.791, 7.822, 9.528], [9.706, 1.882, 7.769], [0.962, 1.097, 10.722], [8.031, 8.38, 12.8], [6.477, 8.673, 9.466], [5.014, 4.557, 7.563], [4.76, 2.159, 10.406], [10.426, 5.354, 6.433], [1.465, 5.712, 5.981], [9.176, 4.027, 15.217], [2.083, 9.329, 9.205], [2.702, 5.34, 8.259], [9.385, 3.87, 10.143], [10.083, 3.88, 5.876], [9.526, 1.98, 12.562], [9.359, 0.531, 8.603], [7.016, 2.098, 5.753], [4.957, 0.007, 5.854], [5.346, 5.989, 5.305], [6.513, 0.741, 8.223], [1.21, 9.049, 7.887], [5.143, 7.518, 5.914], [9.977, 2.309, 6.222], [9.044, 8.431, 10.372], [10.156, 9.93, 12.156], [1.477, 8.233, 14.251], [9.336, 6.486, 5.937], [7.905, 10.429, 8.242], [3.326, 1.403, 10.486], [2.366, 6.455, 7.132], [0.948, 1.643, 5.887], [5.393, 2.288, 11.88], [5.839, 1.281, 9.59], [7.331, 5.355, 7.002], [10.444, 7.3, 12.319], [8.602, 1.874, 5.413], [1.394, 3.276, 9.365], [1.222, 7.476, 7.677], [6.362, 3.542, 5.353], [3.753, 7.246, 6.778], [2.174, 0.802, 6.567], [5.943, 6.279, 11.055], [5.979, 4.816, 6.283], [10.334, 9.829, 8.162], [5.356, 10.391, 7.452], [4.13, 4.898, 8.88], [1.809, 9.721, 6.539], [2.53, 7.514, 11.318], [0.494, 1.788, 16.026], [3.577, 0.885, 5.747], [9.065, 0.865, 10.153], [2.049, 1.671, 16.318], [9.388, 8.504, 11.917], [8.545, 7.534, 8.132], [7.45, 5.56, 21.68], [5.638, 4.482, 16.459], [2.198, 6.679, 21.976], [2.1, 6.959, 19.797], [9.97, 7.634, 15.539], [9.2, 1.428, 21.978], [2.298, 9.599, 19.206], [7.448, 8.086, 21.488], [7.494, 1.83, 17.644], [3.948, 4.096, 23.076], [3.94, 2.839, 21.493], [5.698, 8.052, 23.439], [2.198, 1.431, 21.978], [7.505, 6.452, 18.26], [5.7, 6.678, 21.971], [3.947, 9.345, 23.074], [2.201, 5.245, 23.506], [9.174, 1.545, 19.814], [7.523, 9.378, 17.477], [0.445, 8.086, 21.49], [7.387, 8.198, 19.39], [4.204, 2.95, 19.28], [5.499, 5.842, 17.908], [5.701, 5.244, 23.5], [0.446, 2.837, 21.495], [5.727, 1.724, 19.943], [5.944, 9.169, 16.213], [5.699, 1.428, 21.976], [9.199, 2.801, 23.448], [2.196, 8.053, 23.446], [5.698, 10.492, 23.503], [2.199, 10.494, 23.504], [3.948, 0.314, 21.684], [7.448, 2.836, 21.492], [9.054, 4.056, 19.449], [9.364, 5.68, 18.308], [7.38, 2.822, 19.414], [0.312, 2.834, 19.321], [4.096, 8.462, 19.376], [5.779, 7.242, 16.518], [5.816, 9.344, 19.706], [0.448, 9.341, 23.075], [7.449, 9.341, 23.073], [9.199, 10.491, 23.504], [2.248, 1.966, 19.482], [4.419, 1.954, 17.59], [5.526, 6.871, 19.804], [8.888, 0.264, 18.112], [9.333, 7.008, 19.914], [7.449, 0.311, 21.686], [2.94, 0.442, 17.643], [6.154, 2.602, 16.063], [9.198, 8.05, 23.442], [0.445, 8.458, 19.377], [3.513, 4.682, 18.43], [7.45, 4.094, 23.073], [6.136, 10.266, 12.519], [9.198, 5.244, 23.502], [1.707, 5.732, 13.07], [0.449, 4.093, 23.079], [5.959, 0.578, 15.255], [5.697, 2.804, 23.444], [7.789, 3.249, 14.929], [0.449, 0.31, 21.685], [0.451, 5.558, 21.686], [2.197, 2.803, 23.45], [9.2, 6.677, 21.973], [3.94, 8.088, 21.49], [9.054, 9.472, 19.644], [3.948, 5.562, 21.685], [4.508, 9.682, 17.534], [0.441, 7.048, 17.926], [1.736, 5.868, 16.006], [10.395, 0.433, 15.288], [3.694, 7.103, 17.829], [5.57, 7.715, 11.822], [8.035, 3.713, 11.951], [0.872, 4.564, 18.55], [5.875, 8.372, 14.303], [0.655, 6.422, 14.516], [2.151, 5.986, 17.974], [3.496, 0.491, 13.484], [2.148, 9.749, 11.905], [-0.037, 9.58, 17.6], [9.624, 5.207, 14.169], [2.245, 9.474, 16.408], [5.095, 5.752, 14.348], [5.951, 4.135, 19.12], [9.064, 4.733, 16.652], [5.127, 1.167, 13.474], [4.201, 8.494, 9.469], [0.594, 9.203, 15.681], [10.327, 1.811, 17.569], [5.053, 2.841, 14.445]]}, "run_times": ["melt and quench of 2 cells with the learned potential PET-MAD, 64 runs (166 atoms): 3,141 to 6,192 s each on 4 vCPUs (AMD EPYC).", "r²SCAN relaxation, 128 runs (166 atoms): 117 to 1,399 s each on 16 vCPUs (AMD EPYC, Intel Xeon).", "HSE06 single point, 4 runs (166 atoms): 472 to 750 s each on 16 vCPUs (AMD EPYC, Intel Xeon)."]}